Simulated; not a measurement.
{"formula": "La4N3", "space_group": "R-3m", "property": "electric field gradients and quadrupole couplings", "method": {"name": "r²SCAN+rVV10", "program": "dft", "known_error": "These runs use the DFT code's usual PAW data, as the ground state did."}, "notes": ["The gradients are for atoms at rest. Vzz is the tensor's principal value of largest size. A coupling is the size of eQVzz/h, for the isotope's tabulated quadrupole moment Q (Stone, IAEA, INDC(NDS)-0833, 2021). A site's number counts its element's sites in the structure's order."], "caution": "Some of these results are doubtful; see the notes after them.", "structure": {"cell": {"a": 3.724, "c": 38.005}, "sites": [["La", "6c", 0, 0, 0.1163], ["La", "6c", 0, 0, 0.3719], ["N", "3a", 0, 0, 0], ["N", "6c", 0, 0, 0.2484]], "relaxed_in": "r²SCAN+rVV10", "starting_structure": "a calculated one, made by putting other elements into a structure from the Materials Project or the Crystallography Open Database and relaxing it with the learned potential PET-OMat"}, "values": {"sites": {"La1": {"Vzz_1e21_V_per_m2": -0.79, "asymmetry": 0.0, "isotope": "139La", "quadrupole_coupling_size_MHz": 3.94, "highest_NQR_line_MHz": 0.845}, "La2": {"Vzz_1e21_V_per_m2": -2.23, "asymmetry": 0.0, "isotope": "139La", "quadrupole_coupling_size_MHz": 11.1, "highest_NQR_line_MHz": 2.38}, "N1": {"Vzz_1e21_V_per_m2": 0.61, "asymmetry": 0.0, "Vzz_axis": "along c", "isotope": "14N", "quadrupole_coupling_size_MHz": 0.303, "highest_NQR_line_MHz": 0.227}, "N2": {"Vzz_1e21_V_per_m2": 0.43, "asymmetry": 0.0, "Vzz_axis": "along c", "isotope": "14N", "quadrupole_coupling_size_MHz": 0.211, "highest_NQR_line_MHz": 0.158}}}, "ground_state": {"method": "r²SCAN+rVV10", "program": "dft", "energy_above_hull_meV_per_atom": 0, "magnetic_order": "ferromagnetic", "kind_of_order_is_decided_in_this_method": false}, "notes_on_the_results": {"notes": ["By Löwdin's projections in the DFT code, N1's p orbital along the axis of Vzz holds 1.36 electrons, and the two across it 1.38 each on average; N2's p orbital along the axis of Vzz holds 1.36 electrons, and the two across it 1.36 each on average. These counts move charge from anions to cations, so they compare only between sites with like neighbours, and to about 0.03 electron. In our tests an imbalance of under 0.2 electron followed the gradient poorly.", "At La1 and La2, a coarser mesh of k-points may change the gradient by up to a quarter, or by 0.04 × 10²¹ V/m² where it is small.", "The remaining notes are on the crystal's structure and ground state.", "The magnetic order is undecided, since no order with opposed spins was tried. DFT often gives a metal weak moments that the real one lacks, so this one's may not be real."]}, "run_times": {"this_property": ["r²SCAN+rVV10 single point with electric field gradients (7 atoms, 3,125 k-points, spin-polarised): 2.6 min on 4 vCPUs (Intel Xeon).", "r²SCAN+rVV10 single point with electric field gradients on a coarser k-mesh as a check (7 atoms, 1,568 k-points, spin-polarised): 2.4 min on 4 vCPUs (Intel Xeon).", "r²SCAN+rVV10 single point, 2 runs (7 atoms, 675 k-points, spin-polarised): 21 to 23 s each on 16 vCPUs (AMD EPYC).", "Together these used 32 vCPU-minutes."]}}